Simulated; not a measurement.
{"formula": "SrAl2Se4", "space_group": "Cccm", "property": "point defect", "of": {"defect": "Mg on Al's site"}, "method": {"name": "HSE06 supercell at one k-point, with the atoms held where r²SCAN+rVV10 left them after a search in PBEsol, and corrected for its size", "program": "VASP 6.6.1, with our DFT code for the band gap and the permittivities, and pydefect 0.10.1 for the correction", "known_error": "Only two deep acceptors' levels were checked, which were 0.06 and 0.13 eV deeper than measured; it binds localised holes less deeply than our study in r²SCAN, by up to 2 eV in the widest gaps."}, "notes": ["Charges from +3 to −1 were calculated, in a supercell of 56 atoms whose images lie 12.4 Å apart. There, at one mean-value k-point, away from Γ, VASP relaxed 17 defect structures with PBEsol, and then, with r²SCAN+rVV10, the best at each charge that the defect held. A relaxation stops, often at its first step in the second functional, once it is predicted to gain under 4 meV more in the first or 8 meV in the second, and that gain is counted. One that runs out of steps may have up to 50 meV left. The size correction (after Kumagai and Oba) uses a static permittivity of 7.9 to 9.6 by axis.", "This Mg has no valence electron left to give once the defect's charge is −1, so at +1 the further holes are on the host's atoms. Only the nearest neighbours are listed, so longer bonds may be left out.", "The remaining notes are on the crystal's structure and ground state.", "The gap in r²SCAN+rVV10 is typically 20 to 30% too narrow, by our tests."], "caution": "Some of these results are doubtful; see the notes after them.", "values": {"host_band_gap_eV": 4.1, "stable_charges": null, "transition_levels": [{"charges": "+1/-1", "above_valence_band_eV": null, "below_conduction_band_eV": null}]}, "structure": {"cell": {"a": 6.204, "b": 10.927, "c": 10.959}, "sites": [["Sr", "4a", 0, 0, 0.25], ["Al", "8l", 0.001, 0.2591, 0], ["Se", "8k", 0.25, 0.25, 0.1672], ["Se", "8l", 0.2365, 0.9167, 0]], "relaxed_in": "r²SCAN+rVV10", "starting_structure": "a calculated one from the Materials Project"}, "ground_state": {"method": "r²SCAN+rVV10", "program": "our DFT code", "energy_above_hull_meV_per_atom": 0, "magnetic_order": "none"}, "notes_on_the_results": {"notes": ["VASP then ran HSE06 on three of the defect's structures and on the perfect cell, with the atoms held. Those are the states that were stable in r²SCAN or might become so, and the hybrid hasn't tested any other charge. The valence-band top is the perfect cell's highest level, moved by r²SCAN's step from its k-point to the true top, and the gap of 4.1 eV is HSE06's by our DFT code.", "As the Fermi level rises through the gap, the defect's charge seems to go from +1 to −1. (+1/−1) isn't settled: at a charge of 0, the study in r²SCAN, with self-interaction taken out, traps its hole, and the hybrid binds it less than that study does, and by under 0.6 eV if at all, on a structure from that study. Whatever that state's energy, the charges +1 and −1 cross 0.47 eV above the valence-band top and 3.63 eV below the conduction-band bottom, so the acceptor level is at least that deep. The charge of +1 may not be stable at all, since the state at a charge of 0 may lie lower.", "Counting from the valence-band top, the study from r²SCAN+rVV10's energies, in the same gap, has (+1/0) unsettled at 0.03 eV; (0/−1) at 0.78 eV. That study's energy at a charge of 0 isn't plain r²SCAN's, whose self-interaction tends to spread a carrier. The trapped hole's energy is taken from its orbital, as calculated in the same structure without that carrier.", "At a charge of −1, it has 4 Se at 2.50 to 2.58 Å, where Al had 4 Se at 2.38 to 2.42 Å. At a charge of +1, it has 4 Se at 2.48 to 2.67 Å and 1 Al at 2.91 Å, where Al had 4 Se at 2.38 to 2.42 Å and 1 Al at 3.10 Å (of which 1 Se is now 3.17 Å away), and lies 1.3 Å off the site, and one Al atom has moved 1.2 Å away from the defect's site, and two Se have formed a bond of 2.46 Å.", "With self-interaction taken out, the study in r²SCAN traps a hole 0.78 eV from the valence-band top, at a charge of 0. Methods can differ by half an eV or more on such a carrier, even on one structure.", "These further numbers aren't settled. A state at a charge of 0 isn't counted, since a carrier is bound less than in r²SCAN with its self-interaction taken out. If it is counted, then by HSE06's own states, at +1, 0 and −1, the metastable (0/−1) lies 0.36 eV above the valence-band top.", "HSE06 often makes so wide a gap too narrow, by a few tenths of an eV or, in the widest, by over 2 eV, so levels may lie further from one edge or both than is given, and one just inside the true gap may be missed."]}, "run_times": {"this_property": ["Our DFT code, r²SCAN single point, 2 runs (14 atoms): 10 s (32 k-points) and 17 s (108 k-points) on 4 vCPUs (AMD EPYC).", "Our DFT code, r²SCAN single point with band energies (14 atoms, 32 k-points, bands at 57 k-points): 11 s on 16 vCPUs (AMD EPYC).", "Our DFT code, r²SCAN single point with band energies (14 atoms, 32 k-points, bands at 26 k-points): 15 s on 4 vCPUs (AMD EPYC).", "Our DFT code, HSE06 single point with band energies (14 atoms, 18 k-points, bands at 5 k-points): 47 s on 16 vCPUs (AMD EPYC).", "Our DFT code, r²SCAN single point with band energies (14 atoms, 75 k-points, bands at 4 k-points): 9 s on 4 vCPUs (AMD EPYC).", "Our DFT code, r²SCAN DFPT Γ-point phonons, permittivity and Born charges with their ground state (14 atoms, 32 k-points, further k-points of its own for the field's response): 22 s on 16 vCPUs (AMD EPYC).", "pydefect, finite-size charge corrections, 27 runs: 2 to 3 s each on 4 vCPUs (AMD EPYC), summing to 65 s.", "Its runs, timed or not, include those on the perfect crystal, and the semilocal search for the defect's structures."]}}